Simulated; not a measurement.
{"film": "amorphous In–Ga–Zn oxide (In:Ga:Zn = 10:1:1)", "defect": "one added H", "method": "Plane-wave PAW DFT in VASP 6.6.1, with the potentials In_d, Ga_d_GW, Zn, O and H, at 450 eV, in a periodic amorphous cell of about 72 metal atoms, made self-consistent at the one k-point (¼, ¼, ¼). Each run begins with a rough one in PBEsol, which in a charged cell gives a BRMIX warning, as it starts from neutral atoms. Every run is a single point at a structure that r²SCAN relaxed in our DFT code, in a cell that a learned potential had quenched. A defect's structure is a minimum from a search about one site. It needn't be the lowest there, nor its charge the stable one. The cell has one defect for about 100 O, and a uniform background cancels any charge. Its O are matched to the perfect film's by the least movement, which also names any vacant site, and a distance from the defect is from the nearest of that site and its H. r²SCAN and LAK are meta-GGAs, and HSE06 is a screened hybrid. A quadrupole coupling, as NMR sees it, is C_Q = eQV_zz/h, where V_zz is the largest principal value in size of the electric field gradient at the nucleus, with the atoms at rest and no spin. η is that tensor's asymmetry, from 0 to 1, and near 1 the sign of C_Q means little. Q is 2.85783 for ²H, −25.58 for ¹⁷O, 772 for ¹¹⁵In, 107 for ⁷¹Ga and 122 for ⁶⁷Zn, in mb (Pyykkö, Mol. Phys. 116, 1328, 2018), the last good to 8%. The cores are frozen, so their polarisation is left out. The atoms described are any H, any hydroxyl's O, the nearest metal to any H on metal and, where electrons are trapped, the nearby metal or pair of metals whose spheres gain most s electrons in r²SCAN. Beside an H, those must also match the metals that hold the electrons in our DFT code. If that leaves no O or no metal, the most changed one is added, which is that within 4 Å whose 1s level the defect moves most, up or down. In, Ga and Zn count as bonded to O within 2.65, 2.35 and 2.5 Å, and to H within 2.45, 2.2 and 2.25, and H to O within 1.3.", "film's_making": "The film is modelled by 7 cubic, periodic and stoichiometric cells of 177 atoms, with no surface and no hydrogen of their own. A learned potential cooled each from a melt, at 30 K/ps from 1,900 to 700 K, at no pressure. Most compositions were cooled more slowly, but those like this one then tend to crystallise. 1 more of this film's cells was dropped for beginning to crystallise. r²SCAN relaxed the cells to zero pressure, though a cube keeps a shear stress of about 1 GPa, and aged them: it put a vacancy (neutral, and +2) or a proton at each O, or a hydride beside each metal atom, relaxed, undid that and relaxed again, and kept any form that was over 0.04 eV lower with no O–O or metal–metal bond. A wider search can still find lower ones. A sputtered or ALD film isn't made so, and its structure may differ.", "known_errors": "Against PySCF's r²SCAN with all electrons in 11 small molecules, the gradients at In, Ga and Zn were on average 10 to 12% too small with the usual potentials, and 2 to 4% with semicore ones, which free the next s and p shells. With either they were about 4% too small at O, and 3% too large at H. In four cells of amorphous InGaZnO₄, semicore potentials raised In's by 10%, Ga's by 9% and Zn's by 4%. No value here is corrected for that. In five defects' cells with the usual potentials, a cutoff of 600 eV or four k-points moved an element's in r²SCAN by under 1% on average. No larger cell was tried, and no second code has repeated a film.", "lab_check": "Against seven measured couplings of Zn, Ga and O in crystalline oxides and hydroxides, r²SCAN's median miss was 20%, which misses our bar of 15%, LAK's 20% and HSE06's 18%. r²SCAN's were 20 to 26% too small at three Ga, 43% at the one Zn, and up to 17% too large at three O. With semicore potentials, which we tried afterwards, its median miss was 18%. We found none at In or H, or in a film.", "series": "Quadrupole couplings: added H atoms in amorphous In–Ga–Zn oxide (In:Ga:Zn = 10:1:1)", "cell": {"name": "cell 1, site 161", "atoms_with_no_defect": "In60 Ga6 Zn6 O105", "side_Å": 13.34, "film's_density_g/cm³": 6.57}, "charge": "−1", "hydrogen_is": "a hydroxyl", "atoms_within_4_Å_of_the_defect_or_described_below,_by_their_numbers_in_this_cell,_xyz_in_Å": "H 177: 0.00 0.00 0.00; O 161: -0.68 -0.53 0.44; O 111: 1.44 0.90 0.99; O 102: 1.00 -1.17 -1.67; In 29: -0.15 0.43 2.40; In 4: -2.44 0.56 -0.29; In 27: 0.06 -2.52 -0.21; In 7: 2.50 0.10 -0.79; O 176: -1.34 2.35 0.06; O 135: 1.35 1.70 -1.72; O 110: -1.67 1.06 -2.28; In 32: 0.14 0.48 -3.10; In 6: 1.01 3.05 -0.09; O 170: -3.44 -0.43 1.30; O 114: -1.53 -3.10 -1.41; O 78: -1.06 -1.12 3.41; O 126: -1.51 -3.17 1.36; O 106: -1.80 1.60 2.90; Ga 63: 2.60 1.74 2.31; O 175: -3.61 -0.82 -1.44", "about_this_form": ["In r²SCAN this form's highest filled level lies over the conduction edge or within 0.3 eV of it, so in a larger cell the band may take its electrons.", "Its H is bonded as at charge +1, and metals nearby trap the two further electrons. Except in Ga-rich films with no In, such forms nearly always lie over their site's form at +1 in HSE06, even with the Fermi level at the conduction edge.", "The film doesn't go back once this defect is undone, so its changes include a lasting rearrangement."], "nuclei": [{"nucleus": "²H of atom 177", "is": "a hydroxyl's H", "neighbours_(and_how_many_O_each_metal_has)": "nearest O at 0.971 and 1.96 Å; its O has In at 2.20 Å (5 O), In at 2.22 Å (6 O), In at 2.25 Å (5 O)", "C_Q_MHz": {"r²SCAN": 0.276, "LAK": 0.276, "HSE06": 0.278}, "η": {"r²SCAN": 0.04, "LAK": 0.04, "HSE06": 0.04}}, {"nucleus": "¹⁷O of atom 161", "is": "a hydroxyl's O", "neighbours_(and_how_many_O_each_metal_has)": "In at 2.20 Å (5 O), In at 2.22 Å (6 O), In at 2.25 Å (5 O); H at 0.971 Å", "from_the_defect_Å": 0.97, "in_the_perfect_film": "In at 2.06 Å (5 O), In at 2.10 Å (6 O), In at 2.11 Å (5 O)", "moved_from_there_Å": 0.26, "in_the_perfect_film_in_r²SCAN": {"C_Q_MHz": 5.17, "η": 0.36}, "C_Q_MHz": {"r²SCAN": -4.83, "LAK": -5.22, "HSE06": -4.72}, "η": {"r²SCAN": 0.34, "LAK": 0.29, "HSE06": 0.37}}, {"nucleus": "¹¹⁵In of atom 7", "is": "a metal with a share of the trapped electrons", "neighbours": "O at 2.16, 2.18 and 2.22 Å; nearest metal In at 2.90 Å", "from_the_defect_Å": 2.62, "in_the_perfect_film": "O at 2.08, 2.13, 2.19, 2.20 and 2.21 Å; nearest metal In at 3.10 Å", "moved_from_there_Å": 0.7, "s_electrons_gained_in_r²SCAN": 0.23, "in_the_perfect_film_in_r²SCAN": {"C_Q_MHz": -201, "η": 0.74}, "C_Q_MHz": {"r²SCAN": -214, "LAK": -232, "HSE06": -239}, "η": {"r²SCAN": 0.83, "LAK": 0.75, "HSE06": 0.77}}], "other_atoms_within_4_Å": {"columns": "the atom (and its neighbours), its distance from the defect in Å, C_Q in MHz in the perfect film in r²SCAN, the same here in r²SCAN, LAK and HSE06, and η here in r²SCAN", "rows": ["O 111 (In3Ga, was In2Ga) 1.96 3.30 -1.74 -1.58 -1.79 0.44", "O 102 (In4) 2.27 2.63 2.14 1.94 2.30 0.18", "In 29 (5 O) 2.44 253 231 227 245 0.89", "In 4 (5 O) 2.53 207 328 326 346 0.55", "In 27 (6 O) 2.53 115 -159 -159 -167 0.34", "O 176 (In4) 2.70 1.70 1.98 1.86 2.12 0.60", "O 135 (In4, was In3) 2.77 4.21 2.30 2.18 -2.29 0.76", "O 110 (In4) 3.02 -2.13 -1.69 -1.50 -1.84 0.64", "In 32 (6 O, was 5 O) 3.14 231 -224 -222 -234 0.95", "In 6 (7 O, was 6 O) 3.21 262 248 247 261 0.83", "O 170 (In4) 3.70 1.83 2.29 2.03 2.50 0.34", "O 114 (In4) 3.74 -2.72 -2.62 -2.38 -2.80 0.15", "O 78 (In2Ga) 3.75 4.94 5.12 4.84 5.32 0.41", "O 126 (In4) 3.77 2.37 2.30 2.11 2.44 0.69", "O 106 (In3) 3.77 4.36 3.97 3.70 4.17 0.58", "Ga 63 (5 O, was 4 O) 3.88 -14.2 19.3 19.4 20.0 0.54", "O 175 (In4) 3.97 3.55 3.71 3.37 3.99 0.11"]}, "run_times": ["r²SCAN ground state, with core levels and field gradients, in VASP, 2 runs (177 to 178 atoms): 693 to 789 s each on 16 vCPUs (AMD EPYC).", "LAK ground state, with core levels and field gradients, in VASP (178 atoms): 973 s on 16 vCPUs (Intel Xeon).", "HSE06 ground state, with core levels and field gradients, in VASP (178 atoms): 3,434 s on 16 vCPUs (AMD EPYC)."]}